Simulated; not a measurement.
{"material": "amorphous SiO₂/largely crystalline HfO₂ with an oxide layer of 50% Ga and 50% Ta", "family": "dipole layers between amorphous silica and largely crystalline hafnia", "design": {"dopant": "Ta", "codopant": "Ga", "share": 50}, "added_cations_1e14_per_cm2": {"Ga": 3.63, "Ta": 3.63}, "method": "Learned potentials made this structure. NEP89 quenched the two films, and PET-MAD relaxed them, and then, with every mass set to 25 u, melted the middle of the stack at 5000 K, held it at 3200 K for 4.5 ps, cooled it to 1400 K in 9 ps and then to 100 K, and relaxed it. r²SCAN at 500 eV (PAW, Γ point, dipole correction) then relaxed it for up to 12 steps, towards 0.12 eV/Å. Atoms tagged 0 stayed where the potentials put them, and those tagged 2 moved as one body. The undoped stacks' and crystalline oxides' values were calculated beforehand in the DFT code, with the same PAW files. A threshold shift is the vacuum step of a blank, which is the same stack with a layer of HfO₂, less this stack's.", "check_against_measurements": "This method missed its check: for six elements, differences between mean shifts were 0.32 V off, where 0.25 was allowed and predicting no change gives 0.44. That supports a large change's direction, and not its size. The other quantities are unchecked. No measured shift was compared for Ga.", "limits": "There is no silicon channel, gate metal or fixed charge, and the layer was put at the interface by hand. The potentials have no explicit long-range electrostatics. PET-MAD's energies favour large dipoles more than r²SCAN's do, so it probably exaggerates differences between layers. The slab's free faces can set its gap. The melt's height is fixed by an assumed volume for each oxide, which the added thickness mostly repeats.", "note": "This is one small glass. Its step scatters from glass to glass by 0.6 to 1.2 V, depending on the layer, so only the mean of many is a prediction. A state's shares are as the DFT code divides it among the atoms, and another division would give other shares.", "zero_of_the_shifts": "The blank only adds HfO₂ to HfO₂, which should shift nothing, yet its vacuum step lies 0.26 ± 0.05 V from that of the stack with no layer, for an unknown cause. So the zero of these shifts is unsure by about that much, and those from the blank were mostly more negative than the measured ones.", "threshold_shift_of_all_cells_V": {"mean": 0.022, "standard_error": 0.058, "cells": 127, "mean_from_the_stack_with_no_layer": 0.29}, "r2SCAN": {"vacuum_step_hafnia_less_silica_eV": -0.888, "slab_gap_eV": 3.347, "highest_filled_state_shares": {"O": 0.93, "Si": 0.0, "Hf": 0.06, "Ga": 0.01, "Ta": 0.0}, "lowest_empty_state_shares": {"O": 0.36, "Si": 0.02, "Hf": 0.01, "Ga": 0.01, "Ta": 0.6}, "threshold_shift_V": -0.739, "largest_force_left_eV_per_angstrom": 0.119, "dopants": {"Ga": {"effective_coordination_number": 3.81, "oxygen_bond_angstrom": 1.828, "share_of_its_oxygens_on_Si": 0.25, "share_of_its_oxygens_on_Hf": 0.58}, "Ta": {"effective_coordination_number": 4.5, "oxygen_bond_angstrom": 1.887, "share_of_its_oxygens_on_Si": 0.62, "share_of_its_oxygens_on_Hf": 0.06}}, "Si_O_Si_bridges": 40, "oxygens_on_one_Si": 16, "O_O_bonds": 0}, "structure_from_the_learned_potentials": {"cell_angstrom": [10.5, 10.5, 29.0], "elements": "O O O Si O Si Si Si O O O O O O Si O Si Si O O O O O O Si O Si O O Si Si Si O Si O O O Si Si O O O O O O O O Si O O O Si O Si O O O O O O Si O Si O Si O Si O Si O Si O O O O O O O Hf O O O O O O Hf Hf Hf O Hf O Hf O O Hf O O O O O O O O O O Hf O O Hf O O O O Hf O Hf Hf O O O O Hf O Hf O O Hf O O O Hf Hf O O Hf Hf Hf Hf O Hf Hf O O Hf Ga Ta O O O O Ga Ga Ta O O Ta Ta O O O O O O O Ga O O O", "tags": "101000111111111001111000110001010101111100111011101011100000001001110000112112112122122211111222121211211222112211112222212112211111212222212221111111111111111111111111", "positions_angstrom": [[4.932, 7.688, 11.365], [4.009, 0.845, 5.698], [3.197, 6.137, 17.773], [4.506, 9.771, 5.812], [3.148, 3.468, 6.165], [2.521, 4.906, 6.761], [3.571, 4.938, 9.701], [9.319, 2.932, 9.169], [5.773, 9.966, 12.391], [10.382, 4.68, 13.38], [6.844, 2.165, 12.916], [9.432, 2.341, 12.888], [2.438, 5.716, 10.552], [8.828, 6.946, 13.101], [6.429, 2.406, 14.532], [4.399, 2.02, 8.058], [7.486, 9.611, 6.004], [3.969, 1.937, 9.683], [5.169, 1.507, 14.992], [2.566, 1.161, 10.129], [7.837, 0.443, 11.058], [7.993, 0.663, 5.863], [10.472, 0.589, 6.247], [8.596, 8.468, 5.59], [6.2, 0.2, 11.008], [7.276, 6.678, 10.625], [9.773, 7.464, 6.146], [3.448, 8.718, 5.101], [9.188, 4.302, 8.275], [1.137, 1.785, 10.663], [3.411, 1.947, 6.76], [8.091, 2.844, 12.131], [0.634, 7.739, 5.256], [3.427, 5.523, 16.286], [2.069, 1.305, 7.418], [0.077, 0.612, 11.036], [10.261, 5.887, 10.677], [9.282, 10.173, 11.309], [0.359, 3.09, 13.232], [8.367, 2.996, 10.499], [2.666, 6.396, 6.053], [0.243, 10.16, 8.643], [9.323, 8.871, 10.27], [3.515, 3.41, 10.122], [1.223, 7.142, 12.418], [9.349, 5.873, 6.073], [5.921, 9.727, 9.763], [1.195, 6.659, 10.856], [1.182, 7.896, 9.819], [8.902, 1.745, 8.141], [5.247, 1.467, 10.583], [9.834, 4.478, 6.786], [5.05, 5.377, 10.147], [6.065, 5.578, 14.844], [0.381, 2.72, 9.554], [1.863, 9.152, 6.942], [10.144, 7.732, 7.722], [6.03, 9.548, 5.231], [9.42, 3.087, 5.981], [0.948, 4.583, 6.935], [9.185, 1.55, 6.541], [3.348, 5.159, 8.119], [5.694, 6.838, 10.252], [7.209, 9.273, 7.567], [2.166, 7.961, 5.827], [7.692, 2.06, 15.488], [10.431, 8.628, 9.076], [7.881, 4.448, 12.46], [1.078, 0.036, 7.303], [4.611, 9.432, 7.41], [5.838, 8.989, 8.365], [5.655, 7.423, 8.753], [5.546, 8.228, 20.168], [0.032, 7.032, 15.143], [1.712, 4.32, 23.846], [2.805, 1.112, 19.636], [8.856, 9.62, 18.221], [4.151, 0.811, 23.896], [8.666, 2.279, 20.163], [5.78, 4.088, 20.367], [1.748, 2.573, 21.89], [0.981, 8.91, 17.733], [1.711, 0.82, 23.843], [6.964, 7.814, 23.847], [10.49, 1.277, 20.236], [5.589, 4.314, 22.373], [0.341, 4.316, 22.371], [8.257, 6.063, 23.471], [0.435, 4.3, 20.181], [4.579, 2.696, 19.749], [3.154, 7.715, 19.789], [4.718, 7.437, 18.378], [5.14, 0.668, 20.32], [4.154, 4.313, 23.897], [5.589, 0.812, 22.374], [9.402, 0.816, 23.899], [10.227, 0.707, 15.984], [1.75, 9.564, 21.889], [5.684, 6.555, 13.59], [9.405, 4.315, 23.896], [9.006, 2.482, 18.148], [9.394, 9.698, 12.826], [9.72, 2.567, 22.081], [2.638, 6.493, 15.188], [3.004, 3.99, 19.774], [8.255, 9.562, 23.472], [9.725, 9.568, 22.083], [4.472, 2.562, 22.083], [7.187, 9.393, 19.463], [4.999, 5.941, 16.031], [6.999, 6.065, 21.888], [9.723, 6.065, 22.077], [5.774, 5.871, 18.694], [4.612, 0.819, 16.777], [6.532, 8.199, 17.774], [1.975, 6.049, 19.678], [8.254, 2.564, 23.474], [4.474, 9.562, 22.081], [7.0, 9.559, 21.89], [6.964, 4.317, 23.844], [1.713, 7.813, 23.84], [1.468, 2.572, 19.646], [1.75, 6.061, 21.884], [9.967, 7.878, 18.615], [2.532, 0.986, 16.481], [4.474, 6.062, 22.08], [0.338, 0.818, 22.373], [7.562, 0.834, 19.717], [5.474, 8.895, 14.99], [4.832, 2.378, 17.851], [3.6, 9.798, 20.008], [9.83, 4.516, 18.177], [9.405, 7.813, 23.893], [0.525, 7.56, 20.264], [0.341, 7.814, 22.368], [5.592, 7.812, 22.374], [3.005, 6.062, 23.469], [3.004, 2.564, 23.472], [4.154, 7.812, 23.897], [7.358, 5.952, 19.749], [3.005, 9.561, 23.471], [6.997, 2.563, 21.891], [6.961, 0.813, 23.844], [8.443, 0.914, 16.999], [1.201, 10.218, 16.582], [9.392, 5.645, 14.77], [7.579, 5.984, 15.279], [9.744, 4.49, 16.136], [8.414, 4.265, 19.793], [6.014, 3.996, 14.568], [9.747, 10.066, 14.526], [1.819, 2.732, 16.154], [1.651, 7.68, 14.164], [6.516, 0.182, 17.192], [1.024, 3.12, 17.776], [8.635, 5.956, 11.644], [5.066, 8.368, 13.205], [3.095, 4.013, 16.008], [0.666, 6.068, 18.193], [3.249, 8.542, 13.475], [1.04, 2.583, 14.549], [8.352, 9.583, 15.551], [4.124, 9.602, 18.078], [1.321, 2.759, 11.961], [6.796, 9.031, 16.199], [1.057, 9.381, 14.782], [8.282, 7.829, 20.041], [8.693, 6.216, 18.15]]}, "structure_after_r2SCAN": {"cell_angstrom": [10.5, 10.5, 29.0], "elements": "O O O Si O Si Si Si O O O O O O Si O Si Si O O O O O O Si O Si O O Si Si Si O Si O O O Si Si O O O O O O O O Si O O O Si O Si O O O O O O Si O Si O Si O Si O Si O Si O O O O O O O Hf O O O O O O Hf Hf Hf O Hf O Hf O O Hf O O O O O O O O O O Hf O O Hf O O O O Hf O Hf Hf O O O O Hf O Hf O O Hf O O O Hf Hf O O Hf Hf Hf Hf O Hf Hf O O Hf Ga Ta O O O O Ga Ga Ta O O Ta Ta O O O O O O O Ga O O O", "tags": "101000111111111001111000110001010101111100111011101011100000001001110000112112112122122211111222121211211222112211112222212112211111212222212221111111111111111111111111", "positions_angstrom": [[5.153, 7.676, 11.321], [4.009, 0.845, 5.698], [3.412, 6.291, 17.703], [4.506, 9.771, 5.812], [3.148, 3.468, 6.165], [2.521, 4.906, 6.761], [3.642, 4.944, 9.691], [9.371, 2.926, 9.149], [5.876, 10.022, 12.339], [10.526, 4.768, 13.246], [6.977, 2.195, 12.894], [9.568, 2.386, 12.913], [2.611, 5.808, 10.582], [8.915, 6.997, 12.93], [6.558, 2.484, 14.502], [4.399, 2.02, 8.058], [7.486, 9.611, 6.004], [4.015, 1.951, 9.682], [5.319, 1.546, 14.927], [2.629, 1.145, 10.11], [7.915, 0.446, 10.961], [7.993, 0.663, 5.863], [10.472, 0.589, 6.247], [8.596, 8.468, 5.59], [6.275, 0.247, 10.953], [7.425, 6.553, 10.449], [9.773, 7.464, 6.146], [3.448, 8.718, 5.101], [9.188, 4.302, 8.275], [1.197, 1.786, 10.606], [3.411, 1.947, 6.76], [8.226, 2.892, 12.157], [0.634, 7.739, 5.256], [3.584, 5.705, 16.2], [2.069, 1.305, 7.418], [0.14, 0.624, 11.005], [10.44, 5.877, 10.594], [9.345, 10.18, 11.276], [0.497, 3.176, 13.158], [8.494, 3.029, 10.522], [2.666, 6.396, 6.053], [0.243, 10.16, 8.643], [9.398, 8.838, 10.284], [3.525, 3.418, 10.106], [1.318, 7.271, 12.351], [9.349, 5.873, 6.073], [5.915, 9.783, 9.726], [1.326, 6.717, 10.819], [1.286, 7.927, 9.744], [8.902, 1.745, 8.141], [5.324, 1.53, 10.563], [9.834, 4.478, 6.786], [5.155, 5.317, 10.083], [6.201, 5.64, 14.761], [0.443, 2.69, 9.464], [1.863, 9.152, 6.942], [10.144, 7.732, 7.722], [6.03, 9.548, 5.231], [9.42, 3.087, 5.981], [0.948, 4.583, 6.935], [9.185, 1.55, 6.541], [3.348, 5.159, 8.119], [5.827, 6.766, 10.207], [7.209, 9.273, 7.567], [2.166, 7.961, 5.827], [7.828, 2.22, 15.464], [10.479, 8.619, 9.066], [8.023, 4.489, 12.484], [1.078, 0.036, 7.303], [4.611, 9.432, 7.41], [5.838, 8.989, 8.365], [5.655, 7.423, 8.753], [5.765, 8.468, 20.042], [0.103, 7.204, 14.987], [2.003, 4.515, 23.716], [3.099, 1.29, 19.538], [9.08, 9.769, 18.084], [4.442, 1.006, 23.766], [8.929, 2.488, 20.029], [6.109, 4.261, 20.238], [2.038, 2.768, 21.759], [1.189, 9.051, 17.554], [2.002, 1.015, 23.712], [7.255, 8.01, 23.717], [10.758, 1.488, 20.103], [5.88, 4.509, 22.243], [0.632, 4.512, 22.24], [8.548, 6.258, 23.34], [0.736, 4.503, 20.058], [4.882, 2.893, 19.63], [3.401, 7.898, 19.697], [4.945, 7.601, 18.265], [5.46, 0.85, 20.183], [4.445, 4.508, 23.767], [5.88, 1.007, 22.244], [9.693, 1.011, 23.768], [10.394, 0.898, 15.925], [2.04, 9.76, 21.758], [5.819, 6.565, 13.486], [9.696, 4.51, 23.766], [9.278, 2.717, 18.028], [9.454, 9.752, 12.802], [10.011, 2.763, 21.95], [2.744, 6.703, 15.175], [3.304, 4.161, 19.66], [8.546, 9.758, 23.342], [10.016, 9.763, 21.953], [4.763, 2.758, 21.953], [7.415, 9.587, 19.326], [5.161, 6.084, 15.943], [7.29, 6.261, 21.757], [10.014, 6.26, 21.947], [5.989, 6.051, 18.622], [4.791, 0.98, 16.753], [6.765, 8.345, 17.676], [2.212, 6.24, 19.556], [8.545, 2.76, 23.343], [4.765, 9.757, 21.95], [7.291, 9.754, 21.76], [7.254, 4.512, 23.713], [2.004, 8.009, 23.71], [1.771, 2.76, 19.526], [2.041, 6.257, 21.754], [10.193, 8.041, 18.49], [2.722, 1.168, 16.41], [4.765, 6.258, 21.95], [0.629, 1.014, 22.243], [7.86, 1.059, 19.404], [5.69, 8.89, 14.9], [5.105, 2.587, 17.729], [3.882, 9.96, 19.918], [10.088, 4.708, 18.052], [9.696, 8.008, 23.763], [0.776, 7.753, 20.132], [0.632, 8.009, 22.238], [5.883, 8.007, 22.243], [3.296, 6.257, 23.339], [3.295, 2.76, 23.342], [4.445, 8.007, 23.767], [7.616, 6.125, 19.617], [3.296, 9.756, 23.341], [7.288, 2.758, 21.76], [7.252, 1.009, 23.713], [8.616, 1.093, 16.985], [1.382, 10.409, 16.46], [9.53, 5.749, 14.639], [7.728, 6.022, 15.185], [10.011, 4.649, 15.999], [8.723, 4.477, 19.705], [6.101, 4.057, 14.517], [9.897, 10.274, 14.45], [2.015, 2.904, 16.042], [1.76, 7.848, 14.09], [6.689, 0.307, 17.121], [1.285, 3.318, 17.676], [8.79, 5.926, 11.533], [5.216, 8.401, 13.141], [3.259, 4.204, 15.872], [0.903, 6.263, 18.061], [3.398, 8.607, 13.38], [1.258, 2.704, 14.438], [8.51, 9.815, 15.471], [4.331, 9.756, 17.965], [1.389, 2.808, 11.854], [6.986, 9.19, 16.104], [1.214, 9.581, 14.652], [8.51, 8.009, 19.904], [8.915, 6.384, 18.002]]}, "run_times": ["melt and quench of 2 cells with the learned potential PET-MAD, 64 runs (168 atoms): 1,980 to 5,431 s each on 4 vCPUs (AMD EPYC, Intel Xeon).", "r²SCAN relaxation, 128 runs (168 atoms): 87 to 1,129 s each on 16 vCPUs (AMD EPYC, Intel Xeon).", "HSE06 single point, 4 runs (168 atoms): 411 to 964 s each on 16 vCPUs (AMD EPYC, Intel Xeon)."]}